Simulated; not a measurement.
{"formula": "Ag2Zn3F8", "space_group": "C2/m", "property": "point defect", "of": {"defect": "Zn on Ag's site"}, "method": {"name": "r²SCAN supercell at one k-point, searched from several starting structures in PBEsol, relaxed in VASP, given its energies by single points in our DFT code, corrected for its size, and set against HSE06's band edges", "program": "VASP 6.6.1 for the supercells' structures, with our DFT code for their energies, our DFT code for the band edges and the permittivity, and pydefect 0.10.1 for the correction", "known_error": "This sort of defect wasn't checked systematically, but donors' levels deeper than 0.1 eV were 0.4 eV from measured ones on average, and anion vacancies' 0.6 eV; formation energies were 0.5 eV off for Schottky and Frenkel pairs, nearly all in halides, and a like calculation of neutral oxygen vacancies was 0.8 eV off. All those tests but the oxygen vacancies' had VASP's energies for the supercells, and not our DFT code's. The cells weren't relaxed again in our DFT code, which would usually change the energies only slightly."}, "notes": ["Charges from +1 to −1 were calculated, in a supercell of 78 atoms whose images lie 10.6 Å apart. There, at one mean-value k-point, away from Γ, VASP relaxed twelve defect structures with PBEsol, and then, with r²SCAN, the best at each charge that the defect held. A relaxation stops, often at its first step in the second functional, once it is predicted to gain under 4 meV more in the first or 8 meV in the second, and that gain is counted. One that runs out of steps may have up to 50 meV left. The size correction (after Kumagai and Oba) uses a static permittivity of 6.9 to 8.3 by axis.", "The remaining notes are on the crystal's structure and ground state.", "r²SCAN puts Cu's and Ag's filled d levels too high, so such a compound's gap is typically 1 to 2 eV too narrow, and can close."], "caution": "Some of these results are doubtful; see the notes after them.", "structure": {"cell": {"a": 10.942, "b": 6.244, "c": 5.277, "beta": 92.03}, "sites": [["Ag", "4i", 0.2786, 0, 0.9839], ["Zn", "2a", 0, 0, 0], ["Zn", "4h", 0, 0.2585, 0.5], ["F", "4i", 0.0974, 0, 0.6749], ["F", "4i", 0.3969, 0, 0.3633], ["F", "8j", 0.0988, 0.223, 0.1886]], "relaxed_in": "r²SCAN", "starting_structure": "a calculated one from the Alexandria database"}, "values": {"host_band_gap_eV": 3.6, "stable_charges": [1, 0], "transition_levels": [{"charges": "+1/0", "above_valence_band_eV": 3.48, "below_conduction_band_eV": 0.12, "kind": "shallow donor"}], "formation_energy_with_fermi_level_at_valence_band_top_eV": {"+1": -0.75, "0": 2.73, "-1": 6.36}, "formation_energy_with_fermi_level_in_mid_gap_eV": 1.05, "growth_for_these_energies": {"favours_the_defect": "most", "chemical_potentials_from_elements_at_0_K_eV": {"Zn": -3.38, "Ag": -0.17}, "in_equilibrium_with": ["the phases into which the crystal would decompose, in its place", "solid ZnF₂ from the Materials Project", "solid AgZnF₃ (structure by analogy)", "solid Ag₂F from the Materials Project"]}, "opposite_growth": {"chemical_potentials_from_elements_at_0_K_eV": {"Zn": -4.54, "Ag": -0.75}, "in_equilibrium_with": ["the phases into which the crystal would decompose, in its place", "solid ZnF₂ from the Materials Project", "solid AgF₂ from the Materials Project"], "adds_to_formation_energy_eV": 0.58}}, "ground_state": {"method": "r²SCAN", "program": "our DFT code", "energy_above_hull_meV_per_atom": 57, "magnetic_order": "none"}, "notes_on_the_results": {"notes": ["Aligned by the mean electrostatic potential, HSE06's valence-band top lies 1.08 eV below r²SCAN's, and its conduction-band bottom 0.55 eV above r²SCAN's, whose gap is 1.97 eV with the supercell's settings. Unless it is said below, a deep level stays put while those edges move, so its depth changes by that edge's shift.", "The formation energies and levels are from single points in our DFT code with r²SCAN, at the same k-point, on the structures that VASP relaxed: the perfect cell's and the defect's at charges of +1 and −1. The elements' energies are our DFT code's too, as the chemical potentials are. The structures, the spins, the orbitals that decide which states count and the band masses are VASP's. So are r²SCAN's own gap and band edges above.", "The level (+1/0) is shallow: no deeper state of its electron was found by a search that began in PBEsol, and a hydrogen-like model with a calculated band mass of 0.5 free-electron masses binds it by roughly 0.12 eV. No negative state was found to be stable in the gap (though −1 misses by only 0.03 eV).", "At a charge of +1, it has 5 F at 1.95 to 2.24 Å, where Ag had 6 F at 2.35 to 2.67 Å (of which 1 F is now 2.93 Å away), and lies 0.3 Å off the site, and one F atom has moved 0.7 Å towards the defect's site.", "At a charge of −1 it or the atoms near it can rearrange, but the best such structure that was found misses being stable by 0.03 eV where it comes nearest: it has 3 F at 2.12 to 2.14 Å and 1 Ag at 2.58 Å, where Ag had 6 F at 2.35 to 2.67 Å (of which 3 F are now 2.90 to 3.34 Å away), and lies 0.4 Å off the site.", "These energies put the crystal 57 meV per atom above its competing phases of other formulas, so it is taken as level with them, which narrows the chemical potentials' range or fixes them.", "F₂ is taken as no richer than at 1000 K and 1 bar, and all else is at 0 K. With the Fermi level less than 0.75 eV above the valence-band top its energy is below zero, so it would form until it had pushed the Fermi level back. No growth is in equilibrium with so unstable a crystal. Its own atoms' chemical potentials are on average 0.06 eV higher than those that are used, and one element's may be many times that, which would shift the formation energies, but not the levels.", "Only the nearest neighbours are listed, so longer bonds may be left out. HSE06 often makes so wide a gap too narrow, by a few tenths of an eV or, in the widest, by over 2 eV, so levels may lie further from one edge or both than is given, and one just inside the true gap may be missed. The edges' error also passes into the formation energies of charged states, and of those with a shallow or localised carrier."]}, "run_times": {"this_property": ["Our DFT code, r²SCAN single point (13 atoms, 50 k-points): 7 s on 4 vCPUs (Intel Xeon).", "Our DFT code, HSE06 single point (13 atoms, 50 k-points): 31 s on 16 vCPUs (AMD EPYC).", "Our DFT code, r²SCAN single point with band energies (13 atoms, 135 k-points, bands at 4 k-points): 11 s on 4 vCPUs (Intel Xeon).", "Our DFT code, r²SCAN DFPT Γ-point phonons, permittivity and Born charges with their ground state (13 atoms, 90 k-points, further k-points of its own for the field's response): 63 s on 16 vCPUs (Intel Xeon).", "pydefect, finite-size charge corrections, 10 runs: 2 to 3 s each on 4 vCPUs, summing to 22 s.", "Our DFT code, r²SCAN single point, 3 runs (78 atoms, 1 k-point): from 11 s to 32 s (charged cell) on 4 vCPUs (Intel Xeon), summing to 63 s.", "Its runs, timed or not, include those on the perfect crystal, and any on an element, but not those behind its hull of competing phases."]}}